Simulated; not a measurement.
{"material": "amorphous Si₃₉Ge₂₆Te₃₅", "nominal_atomic_percent": {"Ge": 26.0, "Si": 39.0, "Te": 35.0}, "how_its_cells_were_made": "A learned potential (a NEP) cooled 6 melts of about 100 atoms (starting temperature 1200 K) at 0.7 K/ps, under 0.3 GPa, and another, PET-MAD, annealed them. VASP, in r²SCAN+rVV10 without spin, then relaxed each glass's atoms and volume at 0 K. The melts were cooled under a load, which was chosen to bring six trial glasses near their measured densities. So fast a quench leaves more disorder than a real glass has, and the composition may really crystallise or unmix.", "cell": "Number 3 of 6. One cell's values scatter about the glass's.", "atoms_in_the_cell": {"Ge": 26, "Si": 39, "Te": 35}, "structure": {"method": "A learned potential's quench, last relaxed in r²SCAN+rVV10 by our DFT code.", "cubic_cell_side_angstrom": 14.174, "positions_angstrom": {"Ge": [[1.59, 12.55, 11.24], [7.33, 13.54, 2.35], [11.05, 0.17, 4.62], [2.49, 6.23, 10.34], [4.87, 5.39, 10.79], [9.33, 12.51, 7.76], [5.31, 2.14, 3.34], [11.9, 12.45, 12.15], [6.67, 7.03, 10.17], [8.52, 6.64, 0.06], [11.94, 5.98, 6.87], [8.24, 12.21, 5.57], [5.64, 8.73, 13.8], [8.01, 4.66, 3.41], [12.74, 5.85, 9.35], [5.99, 5.97, 6.58], [8.72, 3.25, 1.3], [7.58, 8.84, 3.31], [5.87, 7.42, 4.4], [0.5, 0.27, 6.78], [0.67, 7.22, 8.85], [12.12, 3.27, 6.65], [4.36, 10.7, 2.61], [12.92, 3.35, 9.13], [0.95, 2.74, 10.12], [10.58, 7.11, 9.72]], "Si": [[0.11, 9.28, 11.8], [7.04, 8.76, 11.86], [6.4, 10.01, 1.51], [11.94, 4.58, 13.5], [8.63, 0.0, 4.28], [3.74, 11.74, 11.81], [8.65, 5.74, 9.65], [0.62, 0.59, 11.2], [11.76, 1.92, 3.13], [5.19, 12.78, 3.43], [11.03, 10.74, 10.61], [12.15, 12.22, 5.08], [9.05, 8.6, 13.01], [11.71, 11.98, 7.35], [3.62, 9.82, 13.18], [9.51, 4.56, 13.53], [1.41, 6.79, 6.61], [13.62, 3.03, 0.09], [12.74, 7.73, 12.55], [7.0, 10.9, 11.0], [1.12, 4.64, 11.59], [14.11, 11.44, 12.58], [2.8, 2.77, 8.6], [7.72, 11.75, 0.71], [6.1, 6.51, 0.39], [7.01, 12.47, 12.78], [9.09, 10.13, 4.73], [12.71, 14.07, 10.47], [11.25, 1.08, 6.86], [12.73, 13.91, 8.13], [3.88, 8.71, 3.96], [10.82, 8.59, 11.55], [2.58, 10.13, 1.08], [13.14, 5.6, 11.72], [10.96, 8.18, 7.63], [12.06, 10.03, 8.6], [8.96, 11.79, 10.06], [14.17, 9.45, 9.46], [5.95, 5.79, 2.62]], "Te": [[3.4, 0.37, 3.24], [9.89, 10.51, 0.33], [13.8, 6.31, 4.94], [12.6, 6.71, 0.71], [3.03, 0.46, 7.56], [14.09, 2.66, 2.55], [2.38, 7.8, 2.09], [0.11, 0.67, 13.68], [10.77, 3.87, 4.36], [8.61, 4.91, 7.28], [2.58, 9.0, 6.13], [11.47, 10.13, 3.84], [5.4, 8.08, 8.21], [7.12, 1.76, 5.36], [8.41, 3.85, 11.35], [1.34, 11.52, 8.85], [0.39, 2.71, 5.88], [8.99, 1.03, 7.95], [4.97, 11.46, 9.65], [9.34, 6.97, 2.55], [8.59, 13.94, 11.47], [1.7, 4.2, 13.98], [2.16, 7.87, 12.5], [8.7, 8.96, 6.95], [0.41, 11.39, 0.93], [10.52, 1.35, 1.02], [5.02, 2.9, 9.84], [5.68, 11.91, 5.78], [6.6, 1.58, 0.99], [4.74, 13.46, 13.34], [3.19, 4.92, 7.18], [4.96, 4.65, 13.31], [0.47, 12.63, 4.82], [3.92, 4.32, 3.02], [11.43, 2.06, 10.89]]}}, "density": {"method": "The volume that VASP's r²SCAN+rVV10 gave after the learned potential's quench.", "known_error": "It was about 4% under the measured density in 32 chalcogenide glasses and films.", "g_per_cm3": 4.34}, "thermal_conductivity": {"method": "Calculated by the harmonic theory of Allen and Feldman, in r²SCAN+rVV10 without spin, by our plane-wave PAW DFT code. That relaxed the cell's atoms again at its volume, to 0.003 eV/Å, and found its force constants by perturbation theory, at 300 eV and Γ. They were interpolated to 4×4×4 wavevectors, with the long-ranged forces of the Born charges. A mode's diffusivity sums its couplings to the others by the heat flux, and we gave that sum's delta function a Gaussian's standard deviation of 0.53 meV, which is four spacings of the lower half of the modes. The modes have Bose–Einstein statistics, and the structure is frozen at every temperature. Anharmonicity, the long free paths of sound waves, any electrons' heat and a film's interfaces are left out.", "known_error": "It usually reads low, and it failed its check on changes. For about 35 chalcogenide glasses and films at room temperature, it gave a median of about 0.75 of the measured value, and 0.6 to 1.15 for eight in ten. Most bulk selenides read about 0.7, as did Ge₂Sb₂Te₅, the best-measured film, while one laboratory's films and two Te-rich glasses mostly read high. It followed the changes among bulk Ge–Ga–Se glasses, but among like tellurides it did worse than assuming none. Other temperatures are unchecked, and many such glasses soften or crystallise below 600 K.", "at_300_k_w_per_m_k": 0.174, "along_x_y_and_z_at_300_k_w_per_m_k": [0.165, 0.184, 0.172], "by_temperature_w_per_m_k": {"100 K": 0.148, "150 K": 0.161, "200 K": 0.168, "250 K": 0.171, "300 K": 0.174, "400 K": 0.176, "500 K": 0.177, "600 K": 0.178}}, "dielectric_response": {"method": "Perturbation theory in r²SCAN+rVV10 by our DFT code, on one shifted k-point, with the ions' part from the harmonic modes at Γ. One soft mode can dominate that part in a cell.", "known_error": "These weren't checked against measurements, and defect levels in a quenched cell's gap can inflate them. In 99 chalcogenide cells the electronic constant was a median 6% above that of a method in VASP, and the static one 9%. In this cell, the program warned that the k-points may be too few for this response.", "electronic_dielectric_constant": 15.3, "static_dielectric_constant": 24.0, "mean_born_charges_e": {"Ge": 0.77, "Si": 0.77, "Te": -1.43}}, "run_times": ["r²SCAN+rVV10 relaxation, perturbation theory with a field and Allen–Feldman sums in our DFT code (100 atoms): 741 s on 16 vCPUs (AMD EPYC)."]}